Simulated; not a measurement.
{"material": "amorphous La₂Si₂O₇", "defect": "interstitial C", "method": "These results are calculated by density functional theory, in the hybrid HSE06 unless a key names another functional. The film is modelled by 6 periodic cells, with no surface, which were chosen from 8 for a low energy, a wide gap and few dangling bonds. First the learned potential PET-MAD-S 1.6 quenched them from the melt at about 70 K/ps, with springs to keep hot anions from pairing. r²SCAN then aged each by keeping whichever of over 100 local disturbances lowered it, and r²SCAN+rVV10 relaxed it to zero stress. Plain r²SCAN then relaxed its atoms once more. Each site is a random hollow of a cell. The film only relaxes about the defect, and isn't melted or annealed with it, so an impurity that was there during growth may be bonded otherwise. The search can move the defect by a bond or more, and to another place at each charge. Our plane-wave PAW DFT code relaxed each charge at fixed volume and spin, first in r²SCAN (500 eV) from distorted starts and from the neighbouring charges' structures, and then in HSE06 (450 eV) from the best of those, at Γ. Spin–orbit coupling and zero-point motion are left out. Charged cells have Kumagai and Oba's correction, and vertical levels that of Gake et al., both in our own code, with the film's dielectric constants from perturbation theory in r²SCAN, at Γ in one to three of its cells.", "known_error": "In our tests, mostly on vacancies, H and main-group guests in oxides and nitrides, a site's thermodynamic level in HSE06 moved by 0.05 eV in VASP at the same structures (root mean square), by 0.2 in a cell four times as large, and by 0.2 with 60% more starts, which moved a mean of six sites by 0.1. Most hardly moved, and a few by 1 eV or more. Those starts moved HSE06's vertical levels by 0.4 eV, and formation energies in both HSE06 and r²SCAN by 0.2, apart from two sites in Si₃N₄. Where we compared them, HSE06's gaps of such cells lay from about 1.5 eV under measured ones (SiO₂ and AlN) to about 1 over (Nb₂O₅), so whether a level near an edge is in a real film's gap isn't settled.", "check_against_measurements": "In HSE06, eleven vertical levels in amorphous oxides were 0.9 eV from measured absorption, photoemission and detrapping energies (root mean square), which misses our bar of 0.6, though an absorption also has the attraction that these leave out. The error in a change was 1.2 eV, against 2.1 for predicting none. HSE06's thermodynamic levels in two silicate glasses failed against redox potentials in melts: under 80% of pairs were in order, and changes were worse than predicting none. A melt compensates each charge and these cells don't, and the errors follow the defect's charge, by about 1 eV for each unit.", "definitions": "A level is the Fermi level at which two relaxed charges are equal in energy, whatever barrier lies between them. A vertical level keeps the atoms of its first charge, and has no attraction between electron and hole. Each method's edges are its own highest filled and lowest empty levels of the same cell with nothing added. They can be tail states, and they and the film's own traps can lie on the miscoordinated atoms that a fast quench leaves. U is the level at which a charge gains an electron less that at which it loses one. It is given only at sites where every carrier is on or beside the defect, and the spin on the C changes in both steps with no bond between anions made or broken, so its mean needn't be the difference of the mean levels. A carrier counts as spread if under about half of it lies in a sphere of 15 atoms' volume. So small a cell can't hold a shallow, hydrogen-like state. A state with no unpaired electron is spin-restricted. Each method has its own state of each charge, which is the lowest that it found, except that one with a spread carrier has to be 0.7 eV lower to count, and one with a carrier trapped elsewhere 0.5 eV. Charges that weren't tried can be lower, as the film itself can trap further carriers. A bond is any contact within 0.45 Å of the covalent radii's sum that no third atom bridges at over 80°. Formation energies have the Fermi level at the method's own valence edge, and exchange atoms with graphite. They leave out what the glass itself gained, where undoing the defect shows a gain. If the C held all the change, its formal valence would be the charge. An atom's spin or share is that in its Voronoi cell.", "charges_tried": ["+4", "+3", "+2", "+1", "0", "−1", "−2", "−3", "−4"], "site": "5 of 6", "place_angstrom": [8.15, 3.25, 1.31], "the_host_cells_atoms_by_number_of_bonds_in_r2scan": {"La": {"7": 4, "8": 13, "9": 3}, "O": {"2": 2, "3": 37, "4": 31}, "Si": {"4": 20}}, "structure_before_relaxing_made_from_the_r2scan_host": {"lattice_angstrom": [[11.786, 0.058, 0.11], [0.051, 11.281, -0.24], [0.107, -0.241, 11.636]], "positions_angstrom": {"La1": [4.78, 4.21, 3.66], "La2": [4.64, 8.33, 8.77], "La3": [4.33, 10.48, 3.99], "La4": [0.31, 7.92, 4.21], "La5": [5.18, 3.74, 9.41], "La6": [7.48, 11.22, 8.01], "La7": [5.59, -0.11, 11.48], "La8": [0.71, 4.44, 2.29], "La9": [8.58, 6.7, 8.09], "La10": [9.68, 0.58, 11.57], "La11": [11.52, 8.8, 8.54], "La12": [2.45, 5.19, 6.98], "La13": [11.77, 4.0, 9.86], "La14": [10.41, 7.96, 0.88], "La15": [6.3, 6.34, 0.72], "La16": [2.99, 0.35, 8.51], "La17": [12.07, 11.17, 2.31], "La18": [8.87, 5.41, 3.88], "La19": [8.49, 3.2, 6.7], "La20": [7.99, 10.57, 2.6], "O21": [4.79, 10.36, 1.65], "O22": [6.49, 4.02, 1.76], "O23": [2.78, 7.4, 10.29], "O24": [6.23, 8.9, 3.96], "O25": [8.56, 5.87, 1.37], "O26": [8.06, 9.65, 6.59], "O27": [0.55, 6.13, 5.84], "O28": [2.44, 9.76, 0.33], "O29": [11.92, 0.78, 7.49], "O30": [6.97, 8.13, 9.32], "O31": [4.5, 5.45, 10.89], "O32": [4.48, 1.74, 5.13], "O33": [2.77, 1.44, 0.52], "O34": [9.53, 3.14, 4.54], "O35": [11.97, 8.89, 2.26], "O36": [10.41, 8.49, 6.34], "O37": [2.8, 3.29, 2.46], "O38": [3.59, 2.59, 7.53], "O39": [2.21, 9.66, 9.34], "O40": [0.2, 4.15, 7.41], "O41": [1.77, 1.69, 9.85], "O42": [11.02, 6.5, 8.27], "O43": [6.56, 6.21, 3.85], "O44": [0.2, 0.73, 0.2], "O45": [4.75, 5.94, 8.18], "O46": [3.5, 8.15, 1.96], "O47": [9.35, 1.18, 7.39], "O48": [9.44, 8.17, 9.94], "O49": [12.16, 8.43, 10.85], "O50": [7.64, 8.42, 0.37], "O51": [4.57, 5.13, 5.78], "O52": [6.71, 3.13, 4.75], "O53": [9.6, 1.11, 2.65], "O54": [2.24, 4.91, 9.64], "O55": [4.41, 5.82, 2.05], "O56": [9.76, 5.34, 6.28], "O57": [11.77, 2.39, 3.24], "O58": [9.77, 10.25, 0.97], "O59": [2.67, 7.62, 7.2], "O60": [8.24, 7.52, 5.2], "O61": [10.84, 5.45, 0.23], "O62": [4.05, 9.81, 6.74], "O63": [7.81, 10.37, 10.43], "O64": [10.66, 1.94, 9.59], "O65": [0.79, 3.28, 0.23], "O66": [5.9, 7.36, 6.23], "O67": [2.18, 6.11, 0.66], "O68": [10.77, 6.39, 3.15], "O69": [6.58, 1.52, 6.77], "O70": [6.47, 0.42, 4.32], "O71": [4.89, 1.89, 2.09], "O72": [7.13, 4.95, 10.31], "O73": [6.96, 5.07, 7.14], "O74": [2.68, 8.84, 4.7], "O75": [7.47, 2.58, 9.24], "O76": [2.68, 0.6, 3.01], "O77": [1.42, 9.88, 6.72], "O78": [2.5, 3.5, 5.28], "O79": [9.9, 3.74, 2.1], "O80": [10.26, 10.76, 8.91], "O81": [7.21, 1.38, 1.05], "O82": [5.1, -0.34, 9.29], "O83": [2.03, 6.26, 3.23], "O84": [5.51, 2.39, 11.3], "O85": [0.24, 10.82, 4.57], "O86": [9.04, 3.42, 11.34], "O87": [2.29, 0.83, 6.03], "O88": [9.29, 4.47, 8.9], "O89": [9.38, 9.58, 4.1], "O90": [4.91, 8.66, 11.22], "Si91": [6.12, 2.6, 1.15], "Si92": [6.63, 7.56, 4.73], "Si93": [2.94, 5.83, 10.77], "Si94": [0.93, 11.26, 5.9], "Si95": [3.02, 6.6, 2.03], "Si96": [10.56, 0.88, 8.4], "Si97": [10.17, 2.49, 3.23], "Si98": [5.58, 5.83, 6.78], "Si99": [6.15, 1.7, 5.23], "Si100": [3.16, 2.26, 5.98], "Si101": [2.76, 8.93, 6.3], "Si102": [3.22, 1.8, 2.07], "Si103": [3.91, 9.25, 0.87], "Si104": [1.92, 8.78, 10.65], "Si105": [1.44, 1.59, 11.42], "Si106": [9.08, 8.95, 5.56], "Si107": [8.24, 3.81, 9.94], "Si108": [8.0, 8.72, 10.49], "Si109": [11.24, 5.53, 6.93], "Si110": [9.53, 4.71, 0.82], "C111": [8.15, 3.25, 1.31]}}, "gap_in_hse06_ev": 5.53, "gap_in_r2scan_ev": 4.51, "levels": [{"charges": "+4/+3", "above_valence_edge_in_hse06_ev": 2.98, "below_conduction_edge_in_hse06_ev": 2.55, "above_valence_edge_in_r2scan_ev": 2.3}, {"charges": "+3/+2", "above_valence_edge_in_hse06_ev": 1.59, "below_conduction_edge_in_hse06_ev": 3.94, "above_valence_edge_in_r2scan_ev": 0.82}, {"charges": "+2/+1", "above_valence_edge_in_hse06_ev": 3.16, "below_conduction_edge_in_hse06_ev": 2.37, "above_valence_edge_in_r2scan_ev": 2.8}, {"charges": "+1/0", "above_valence_edge_in_hse06_ev": 3.12, "below_conduction_edge_in_hse06_ev": 2.41, "above_valence_edge_in_r2scan_ev": 2.15, "notes_on_hse06": ["Here neither charge is the lowest anywhere in the gap."]}, {"charges": "0/−1", "above_valence_edge_in_hse06_ev": 3.1, "below_conduction_edge_in_hse06_ev": 2.43, "above_valence_edge_in_r2scan_ev": 2.58, "notes_on_hse06": ["Here neither charge is the lowest anywhere in the gap."]}, {"charges": "−1/−2", "above_valence_edge_in_hse06_ev": 2.06, "below_conduction_edge_in_hse06_ev": 3.47, "above_valence_edge_in_r2scan_ev": 1.62}, {"charges": "−2/−3", "above_valence_edge_in_hse06_ev": 4.75, "below_conduction_edge_in_hse06_ev": 0.78, "above_valence_edge_in_r2scan_ev": 4.51, "notes_on_hse06": ["Here a carrier lies mainly on the film's atoms beyond the defect's first neighbours at charge −3, in a trap that the film has anyway or that the defect made."]}, {"charges": "−3/−4", "above_valence_edge_in_hse06_ev": 4.29, "below_conduction_edge_in_hse06_ev": 1.24, "above_valence_edge_in_r2scan_ev": 3.17, "notes_on_hse06": ["Here a carrier lies mainly on the film's atoms beyond the defect's first neighbours at charge −3, in a trap that the film has anyway or that the defect made."]}, {"charges": "+4/+2", "above_valence_edge_in_hse06_ev": 2.28, "below_conduction_edge_in_hse06_ev": 3.25, "above_valence_edge_in_r2scan_ev": 1.56}, {"charges": "+2/0", "above_valence_edge_in_hse06_ev": 3.14, "below_conduction_edge_in_hse06_ev": 2.39, "above_valence_edge_in_r2scan_ev": 2.47}, {"charges": "+1/−1", "above_valence_edge_in_hse06_ev": 3.11, "below_conduction_edge_in_hse06_ev": 2.42, "above_valence_edge_in_r2scan_ev": 2.36, "notes_on_hse06": ["Here neither charge is the lowest anywhere in the gap."]}, {"charges": "0/−2", "above_valence_edge_in_hse06_ev": 2.58, "below_conduction_edge_in_hse06_ev": 2.95, "above_valence_edge_in_r2scan_ev": 2.1}, {"charges": "−2/−4", "above_valence_edge_in_hse06_ev": 4.52, "below_conduction_edge_in_hse06_ev": 1.01, "above_valence_edge_in_r2scan_ev": 3.84}, {"charges": "+2/−2", "above_valence_edge_in_hse06_ev": 2.86, "below_conduction_edge_in_hse06_ev": 2.67, "above_valence_edge_in_r2scan_ev": 2.29}], "vertical_levels": [{"from_charge": "+4", "to_charge": "+3", "above_valence_edge_in_hse06_ev": 4.93, "below_conduction_edge_in_hse06_ev": 0.6}, {"from_charge": "+3", "to_charge": "+4", "above_valence_edge_in_hse06_ev": 0.46, "below_conduction_edge_in_hse06_ev": 5.08}, {"from_charge": "+3", "to_charge": "+2", "above_valence_edge_in_hse06_ev": 4.89, "below_conduction_edge_in_hse06_ev": 0.64}, {"from_charge": "+2", "to_charge": "+1", "above_valence_edge_in_hse06_ev": 5.23, "below_conduction_edge_in_hse06_ev": 0.3}, {"from_charge": "+1", "to_charge": "+2", "above_valence_edge_in_hse06_ev": 1.53, "below_conduction_edge_in_hse06_ev": 4.0}, {"from_charge": "+1", "to_charge": "0", "above_valence_edge_in_hse06_ev": 5.28, "below_conduction_edge_in_hse06_ev": 0.25}, {"from_charge": "0", "to_charge": "+1", "above_valence_edge_in_hse06_ev": 1.25, "below_conduction_edge_in_hse06_ev": 4.28}, {"from_charge": "0", "to_charge": "−1", "above_valence_edge_in_hse06_ev": 5.36, "below_conduction_edge_in_hse06_ev": 0.17}, {"from_charge": "−1", "to_charge": "0", "above_valence_edge_in_hse06_ev": 1.49, "below_conduction_edge_in_hse06_ev": 4.04}, {"from_charge": "−1", "to_charge": "−2", "above_valence_edge_in_hse06_ev": 5.29, "below_conduction_edge_in_hse06_ev": 0.24}, {"from_charge": "−2", "to_charge": "−1", "above_valence_edge_in_hse06_ev": 0.47, "below_conduction_edge_in_hse06_ev": 5.06}, {"from_charge": "−4", "to_charge": "−3", "above_valence_edge_in_hse06_ev": 2.19, "below_conduction_edge_in_hse06_ev": 3.34}], "u_by_charge_in_hse06_ev": {"+3": -1.39, "+2": 1.57, "+1": -0.04, "0": -0.02, "−1": -1.04}, "states_in_hse06": [{"charge": "+4", "unpaired_electrons": 0, "lowest_of_the_charges_tried_at_fermi_levels": "below 2.28 eV", "formation_energy_in_r2scan_ev": -3.55, "correction_included_in_hse06_ev": 2.08, "bonds_of_the_added_C": "O at 1.24, O at 1.29, O at 1.29 Å", "unpaired_electrons_tried_in_either_method": [0], "starts": {"HSE06": 1, "r²SCAN": 11}, "largest_force_ev_per_angstrom": 0.042, "relaxed_positions_of_atoms_that_moved_over_0.15_angstrom": {"La1": [4.52, 4.2, 4.03], "La4": [0.1, 8.12, 4.35], "La5": [5.29, 3.72, 9.13], "La7": [5.35, -0.05, 11.51], "La8": [0.71, 4.55, 2.18], "La10": [9.91, 0.37, 11.36], "La15": [6.46, 6.74, 0.07], "La17": [12.23, 11.09, 2.28], "La18": [8.85, 5.62, 3.86], "La20": [7.88, 10.24, 2.64], "O21": [4.88, 10.02, 1.8], "O22": [6.95, 3.19, 1.72], "O25": [8.38, 5.89, 1.23], "O26": [7.94, 9.59, 6.77], "O28": [2.58, 9.23, 0.64], "O29": [11.92, 0.94, 7.38], "O30": [7.07, 7.89, 9.64], "O31": [4.59, 5.34, 10.74], "O34": [9.51, 3.35, 4.49], "O36": [10.32, 8.48, 6.47], "O37": [2.45, 3.14, 2.64], "O38": [3.69, 2.46, 7.59], "O39": [2.52, 9.7, 9.66], "O43": [6.41, 6.17, 4.0], "O44": [0.28, 0.61, 0.11], "O45": [4.79, 6.08, 8.3], "O46": [4.36, 7.35, 1.42], "O48": [9.56, 8.34, 10.01], "O50": [7.84, 8.67, 0.47], "O51": [4.52, 5.14, 6.02], "O52": [6.64, 3.15, 4.62], "O53": [8.59, 1.84, 2.49], "O54": [2.26, 4.84, 9.47], "O55": [4.86, 4.77, 1.53], "O57": [11.25, 1.98, 2.91], "O58": [9.88, 10.5, 1.26], "O59": [2.55, 7.7, 7.34], "O61": [10.79, 5.57, 0.14], "O67": [2.39, 5.72, 0.51], "O69": [6.64, 1.56, 6.64], "O70": [6.44, 0.43, 4.16], "O71": [4.7, 2.12, 2.06], "O72": [7.25, 4.93, 10.16], "O76": [2.75, 0.46, 3.02], "O78": [2.57, 3.5, 5.41], "O79": [9.92, 4.01, 2.08], "O80": [10.44, 10.78, 8.85], "O81": [7.16, 1.05, 1.12], "O83": [2.88, 5.77, 3.02], "O84": [5.35, 2.54, 11.23], "O88": [9.35, 4.34, 8.82], "O89": [9.3, 9.59, 4.27], "O90": [5.05, 8.76, 11.12], "Si91": [5.34, 3.26, 1.08], "Si93": [3.03, 5.69, 10.57], "Si95": [3.58, 5.93, 1.63], "Si97": [9.9, 2.72, 3.11], "Si102": [3.05, 1.76, 2.15], "Si103": [4.16, 8.92, 0.9], "Si104": [2.07, 8.65, 10.79], "Si106": [8.96, 8.95, 5.72], "Si108": [8.1, 8.85, 10.52], "Si110": [9.48, 4.84, 0.72], "C111": [7.54, 2.04, 1.77]}}, {"charge": "+3", "unpaired_electrons": 1, "carriers": "on or beside the defect", "formation_energy_in_r2scan_ev": -1.25, "correction_included_in_hse06_ev": 1.11, "bonds_of_the_added_C": "O at 1.31, O at 1.37, O at 1.38 Å", "atoms_with_most_spin": [{"atom": "C111", "spin": 0.58}, {"atom": "O81", "spin": 0.12, "from_the_added_atom_angstrom": 1.3, "bonds": "C at 1.31, La at 2.37, La at 2.65, La at 2.79 Å"}, {"atom": "O53", "spin": 0.1, "from_the_added_atom_angstrom": 1.4, "bonds": "C at 1.38, Si at 1.66, La at 2.82 Å"}], "other_minima": [{"uncorrected_energy_over_this_in_hse06_ev": 0.24, "unpaired_electrons": 1}, {"uncorrected_energy_over_this_in_hse06_ev": 0.43, "unpaired_electrons": 1, "carriers": "some trapped elsewhere in the film"}], "unpaired_electrons_tried_in_either_method": [1], "starts": {"HSE06": 3, "r²SCAN": 19}, "largest_force_ev_per_angstrom": 0.018, "relaxed_positions_of_atoms_that_moved_over_0.15_angstrom": {"La1": [4.53, 4.15, 3.99], "La4": [0.11, 8.12, 4.35], "La5": [5.32, 3.69, 9.13], "La7": [5.44, -0.08, 11.54], "La10": [9.79, 0.46, 11.41], "La15": [6.47, 6.71, 0.07], "La17": [12.21, 11.11, 2.26], "La18": [8.87, 5.6, 3.84], "La20": [7.88, 10.35, 2.64], "O21": [4.87, 9.99, 1.79], "O22": [6.98, 3.18, 1.61], "O23": [2.86, 7.25, 10.26], "O25": [8.45, 5.94, 1.2], "O26": [7.94, 9.56, 6.78], "O28": [2.58, 9.19, 0.62], "O30": [7.06, 7.87, 9.62], "O31": [4.6, 5.33, 10.71], "O34": [9.57, 3.37, 4.5], "O37": [2.47, 3.1, 2.61], "O38": [3.67, 2.47, 7.59], "O39": [2.5, 9.66, 9.64], "O43": [6.44, 6.16, 3.97], "O44": [0.2, 0.61, 0.09], "O46": [4.37, 7.31, 1.4], "O48": [9.55, 8.29, 9.97], "O50": [7.84, 8.66, 0.44], "O51": [4.51, 5.15, 5.95], "O53": [8.54, 1.79, 2.65], "O54": [2.26, 4.81, 9.46], "O55": [4.87, 4.72, 1.5], "O57": [11.27, 2.01, 2.91], "O58": [9.88, 10.51, 1.26], "O59": [2.58, 7.68, 7.33], "O67": [2.41, 5.68, 0.49], "O71": [4.7, 2.06, 2.02], "O72": [7.25, 4.93, 10.14], "O76": [2.75, 0.44, 3.01], "O79": [9.89, 3.98, 2.07], "O81": [7.23, 0.94, 1.09], "O83": [2.89, 5.73, 3.0], "O84": [5.32, 2.49, 11.2], "O86": [9.2, 3.51, 11.24], "O88": [9.34, 4.38, 8.75], "O89": [9.3, 9.64, 4.27], "O90": [5.05, 8.73, 11.11], "Si91": [5.41, 3.2, 1.06], "Si93": [3.04, 5.66, 10.55], "Si95": [3.59, 5.88, 1.6], "Si97": [9.87, 2.68, 3.11], "Si102": [3.06, 1.72, 2.12], "Si103": [4.16, 8.88, 0.88], "Si104": [2.06, 8.61, 10.78], "Si106": [8.96, 8.97, 5.7], "Si107": [8.34, 3.76, 9.85], "Si110": [9.54, 4.86, 0.72], "C111": [7.77, 2.05, 1.54]}}, {"charge": "+2", "unpaired_electrons": 0, "carriers": "on or beside the defect", "lowest_of_the_charges_tried_at_fermi_levels": "above 2.28 eV and below 2.86 eV", "formation_energy_in_r2scan_ev": -0.42, "correction_included_in_hse06_ev": 0.62, "bonds_of_the_added_C": "O at 1.14 Å", "other_minima": [{"uncorrected_energy_over_this_in_hse06_ev": 0.14, "unpaired_electrons": 0}], "unpaired_electrons_tried_in_either_method": [0, 2], "starts": {"HSE06": 2, "r²SCAN": 34}, "largest_force_ev_per_angstrom": 0.026, "relaxed_positions_of_atoms_that_moved_over_0.15_angstrom": {"La1": [5.18, 4.33, 3.62], "La2": [4.57, 8.31, 9.06], "La3": [4.54, 10.01, 4.34], "La4": [0.41, 7.99, 3.99], "La5": [5.08, 3.94, 9.18], "La6": [7.83, 10.81, 7.76], "La7": [5.99, 0.55, 11.1], "La8": [0.96, 4.59, 1.64], "La9": [8.41, 6.39, 8.41], "La10": [9.85, 0.46, 11.56], "La11": [11.34, 8.68, 8.45], "La12": [2.3, 5.46, 5.98], "La14": [10.23, 8.03, 0.78], "La15": [6.3, 6.46, 0.53], "La17": [12.4, 11.43, 2.51], "La18": [9.52, 5.53, 3.88], "La19": [8.36, 3.1, 6.5], "La20": [8.77, 10.59, 3.1], "O21": [4.45, 10.8, 0.97], "O22": [5.83, 4.11, 1.2], "O23": [2.57, 7.33, 10.26], "O24": [6.27, 8.54, 4.16], "O26": [8.85, 8.6, 7.42], "O27": [-0.03, 5.97, 5.32], "O28": [2.23, 9.49, 0.49], "O29": [11.8, 1.17, 7.48], "O30": [6.87, 8.01, 9.53], "O32": [4.57, 1.2, 5.35], "O33": [2.34, 1.26, 0.95], "O34": [9.73, 3.17, 4.47], "O35": [11.04, 9.43, 2.72], "O36": [10.96, 8.68, 5.97], "O37": [3.25, 4.03, 1.64], "O38": [3.82, 2.62, 7.52], "O39": [2.4, 9.68, 9.5], "O40": [0.43, 4.39, 7.25], "O41": [1.85, 1.47, 9.98], "O42": [10.84, 6.44, 8.14], "O43": [7.15, 5.89, 4.14], "O44": [0.17, 0.32, 0.16], "O45": [4.6, 6.14, 7.99], "O46": [3.66, 8.61, 2.39], "O47": [9.21, 1.33, 7.65], "O49": [12.03, 8.51, 10.8], "O51": [4.65, 5.68, 5.47], "O52": [6.64, 2.8, 4.71], "O53": [10.02, 1.2, 2.63], "O54": [1.83, 4.85, 10.81], "O55": [4.86, 6.36, 2.42], "O56": [9.54, 5.17, 6.39], "O57": [12.11, 2.65, 3.18], "O58": [9.32, 10.27, 0.94], "O59": [1.89, 7.65, 7.06], "O60": [8.7, 7.76, 4.85], "O61": [10.71, 5.43, -0.06], "O62": [3.9, 9.51, 6.89], "O64": [10.74, 1.89, 9.76], "O65": [0.37, 2.92, 0.16], "O66": [6.62, 7.14, 6.43], "O67": [2.54, 6.67, 1.06], "O68": [11.21, 6.52, 2.59], "O69": [6.82, 1.08, 6.61], "O70": [6.5, 0.16, 4.06], "O71": [4.71, 1.93, 1.82], "O73": [6.57, 4.67, 7.26], "O74": [2.43, 9.05, 4.83], "O75": [7.17, 2.28, 9.78], "O76": [2.98, 0.2, 3.23], "O77": [1.36, 10.24, 6.92], "O78": [3.17, 3.44, 5.02], "O79": [10.16, 3.87, 2.06], "O81": [7.46, 1.64, 1.59], "O83": [2.42, 6.4, 3.61], "O84": [4.53, 2.5, 11.0], "O85": [0.2, 11.23, 4.65], "O86": [8.91, 3.32, 11.49], "O87": [2.25, 1.09, 6.17], "O88": [9.15, 4.02, 8.89], "O89": [8.82, 10.3, 5.49], "O90": [4.81, 8.24, 11.53], "Si91": [4.46, 3.33, 0.88], "Si92": [7.06, 7.34, 4.82], "Si93": [2.9, 5.97, 11.12], "Si94": [0.88, 11.57, 6.01], "Si95": [3.39, 6.94, 2.45], "Si97": [10.51, 2.64, 3.17], "Si99": [6.21, 1.31, 5.14], "Si100": [3.44, 2.21, 5.99], "Si101": [2.41, 9.02, 6.44], "Si102": [3.56, 0.79, 1.89], "Si105": [1.26, 1.32, 11.44], "Si106": [9.38, 8.86, 5.92], "Si107": [8.12, 3.58, 10.06], "Si109": [11.09, 5.5, 6.83], "C111": [7.56, 2.64, 2.12]}}, {"charge": "+1", "unpaired_electrons": 1, "carriers": "on or beside the defect", "formation_energy_in_r2scan_ev": 2.37, "correction_included_in_hse06_ev": 0.19, "bonds_of_the_added_C": "O at 1.28, O at 1.41, Si at 1.80 Å", "atoms_with_most_spin": [{"atom": "C111", "spin": 0.51}, {"atom": "O22", "spin": 0.22, "from_the_added_atom_angstrom": 1.3, "bonds": "C at 1.28, La at 2.56, La at 2.62 Å"}], "other_minima": [{"uncorrected_energy_over_this_in_hse06_ev": 0.25, "unpaired_electrons": 1}, {"uncorrected_energy_over_this_in_hse06_ev": 0.65, "unpaired_electrons": 1}], "unpaired_electrons_tried_in_either_method": [1], "starts": {"HSE06": 3, "r²SCAN": 32}, "largest_force_ev_per_angstrom": 0.046, "relaxed_positions_of_atoms_that_moved_over_0.15_angstrom": {"La1": [4.11, 4.08, 3.69], "La2": [4.81, 7.74, 8.85], "La3": [4.27, 10.63, 3.86], "La4": [0.56, 7.87, 4.17], "La5": [5.24, 3.48, 9.66], "La6": [7.33, 11.46, 7.84], "La7": [5.48, -0.12, 11.36], "La9": [8.71, 6.94, 7.82], "La10": [9.5, 0.5, 11.65], "La11": [11.44, 9.09, 8.64], "La12": [2.63, 5.1, 7.06], "La15": [6.42, 6.36, 0.92], "La16": [2.95, 0.31, 8.66], "La17": [11.69, 11.18, 2.51], "La18": [8.91, 5.59, 3.96], "La19": [8.94, 3.31, 6.91], "La20": [7.87, 10.53, 2.68], "O21": [4.69, 10.18, 1.61], "O22": [7.25, 4.39, 2.43], "O23": [2.61, 7.31, 10.12], "O24": [6.23, 9.24, 4.18], "O25": [8.75, 6.05, 1.21], "O26": [8.21, 9.59, 6.91], "O27": [0.85, 6.3, 5.92], "O28": [2.33, 9.33, 0.48], "O29": [11.85, 0.36, 7.44], "O30": [7.05, 7.93, 9.28], "O31": [4.58, 5.76, 10.67], "O33": [2.62, 1.26, 0.38], "O34": [9.25, 3.23, 4.53], "O35": [11.77, 8.92, 2.34], "O36": [10.55, 8.64, 6.28], "O37": [2.49, 3.03, 2.36], "O38": [3.44, 2.56, 7.61], "O39": [1.98, 9.76, 9.54], "O40": [0.37, 4.42, 7.52], "O41": [1.38, 1.55, 9.81], "O42": [11.09, 6.79, 8.22], "O43": [6.73, 6.73, 3.51], "O44": [-0.01, 0.63, 0.31], "O45": [5.3, 5.52, 8.03], "O46": [4.04, 7.69, 1.54], "O47": [9.28, 0.96, 7.14], "O48": [9.45, 8.39, 9.93], "O50": [7.52, 8.5, 0.28], "O51": [4.66, 5.05, 5.65], "O52": [6.41, 3.22, 4.19], "O53": [9.41, 1.25, 2.6], "O54": [2.43, 4.72, 9.59], "O55": [4.48, 5.27, 1.78], "O56": [10.05, 5.47, 6.25], "O57": [11.58, 2.45, 3.41], "O58": [9.61, 10.27, 1.05], "O59": [3.1, 7.42, 7.19], "O60": [8.34, 7.81, 5.14], "O61": [11.02, 5.45, 0.28], "O62": [4.25, 9.74, 7.25], "O63": [7.6, 10.37, 10.2], "O64": [10.6, 2.41, 8.73], "O65": [0.65, 3.14, 0.23], "O66": [5.98, 7.29, 6.11], "O67": [2.23, 5.94, 0.51], "O68": [10.96, 6.32, 3.24], "O69": [6.77, 2.02, 6.56], "O70": [6.42, 0.57, 4.27], "O71": [4.58, 1.54, 2.23], "O72": [7.03, 4.75, 10.63], "O73": [7.38, 5.15, 6.4], "O74": [3.11, 8.88, 4.87], "O75": [7.61, 2.64, 9.24], "O76": [2.35, 0.39, 2.9], "O77": [1.67, 9.68, 6.83], "O78": [2.4, 3.38, 5.33], "O80": [10.22, 11.14, 9.13], "O81": [6.99, 0.94, 1.24], "O82": [5.12, 0.81, 9.33], "O83": [2.35, 6.08, 3.08], "O84": [5.62, 2.45, 11.75], "O85": [0.53, 10.46, 4.58], "O86": [9.25, 3.47, 11.27], "O87": [2.33, 0.7, 6.12], "O88": [9.11, 4.81, 8.96], "O89": [9.33, 10.11, 4.35], "O90": [4.74, 8.92, 10.92], "Si91": [5.98, 2.19, 1.57], "Si92": [6.7, 7.81, 4.69], "Si94": [1.07, 10.95, 5.95], "Si95": [3.24, 6.28, 1.77], "Si96": [10.5, 0.92, 8.2], "Si97": [9.99, 2.59, 3.26], "Si98": [5.86, 5.67, 6.5], "Si99": [6.13, 1.87, 5.12], "Si100": [3.09, 2.18, 6.1], "Si101": [3.12, 8.85, 6.48], "Si102": [2.93, 1.55, 1.97], "Si103": [3.92, 9.09, 0.74], "Si104": [1.81, 8.66, 10.68], "Si105": [1.21, 1.43, 11.41], "Si106": [9.17, 9.21, 5.65], "Si109": [11.46, 5.79, 6.98], "C111": [6.6, 3.35, 2.8]}}, {"charge": "0", "unpaired_electrons": 0, "carriers": "on or beside the defect", "formation_energy_in_r2scan_ev": 4.52, "bonds_of_the_added_C": "O at 1.26, Si at 1.95, La at 2.85 Å", "other_minima": [{"uncorrected_energy_over_this_in_hse06_ev": 0.16, "unpaired_electrons": 0}, {"uncorrected_energy_over_this_in_hse06_ev": 0.94, "unpaired_electrons": 0}], "unpaired_electrons_tried_in_either_method": [0, 2], "starts": {"HSE06": 3, "r²SCAN": 40}, "largest_force_ev_per_angstrom": 0.045, "relaxed_positions_of_atoms_that_moved_over_0.15_angstrom": {"La1": [4.55, 4.47, 3.64], "La2": [4.7, 8.4, 9.01], "La3": [4.17, 10.29, 3.92], "La4": [0.47, 7.74, 4.17], "La5": [4.94, 3.89, 9.26], "La6": [7.69, 10.82, 7.81], "La7": [5.81, 0.35, 11.2], "La9": [8.42, 6.33, 8.53], "La10": [9.68, 0.43, 11.65], "La11": [11.31, 8.67, 8.38], "La12": [2.31, 5.31, 6.9], "La13": [11.85, 3.76, 9.86], "La14": [10.65, 7.88, 0.84], "La15": [6.33, 6.46, 0.5], "La16": [3.34, 0.52, 8.57], "La18": [8.93, 5.4, 3.74], "La19": [8.34, 3.16, 6.59], "La20": [8.2, 10.27, 2.77], "O22": [6.38, 4.18, 1.71], "O23": [2.64, 7.47, 10.17], "O26": [8.59, 8.56, 7.37], "O27": [0.31, 5.88, 5.7], "O29": [11.63, 1.06, 7.38], "O30": [6.97, 7.68, 9.9], "O31": [4.44, 5.58, 10.79], "O32": [4.35, 1.53, 5.19], "O36": [10.7, 8.56, 5.91], "O38": [3.55, 2.85, 7.41], "O39": [2.67, 9.85, 9.46], "O41": [1.66, 1.56, 9.82], "O42": [10.81, 6.4, 8.21], "O45": [4.55, 6.22, 8.03], "O46": [3.4, 8.33, 2.17], "O47": [9.1, 1.32, 7.64], "O48": [9.47, 7.95, 10.24], "O49": [12.18, 8.75, 10.64], "O50": [7.72, 8.49, 0.71], "O51": [4.41, 5.51, 5.65], "O52": [6.35, 3.25, 4.92], "O55": [4.51, 6.05, 1.92], "O56": [9.53, 5.23, 6.35], "O58": [9.84, 10.12, 1.24], "O59": [1.98, 7.71, 7.15], "O60": [8.4, 7.74, 4.77], "O61": [10.93, 5.38, 0.1], "O62": [3.9, 9.69, 6.89], "O63": [7.93, 10.19, 10.45], "O64": [10.64, 1.75, 9.78], "O66": [6.2, 7.36, 6.21], "O67": [2.19, 6.3, 0.64], "O68": [10.9, 6.36, 2.94], "O69": [6.58, 1.24, 6.63], "O70": [6.47, 0.85, 3.93], "O72": [7.02, 4.48, 10.4], "O73": [6.64, 4.94, 7.29], "O74": [2.5, 8.99, 4.84], "O75": [7.57, 1.81, 10.13], "O77": [1.28, 10.15, 6.9], "O78": [2.59, 3.6, 5.12], "O79": [10.14, 3.8, 2.12], "O80": [10.17, 10.67, 8.69], "O81": [7.29, 0.75, 1.46], "O82": [5.52, -0.72, 9.18], "O83": [2.26, 6.14, 3.23], "O84": [4.65, 1.84, 9.95], "O85": [0.2, 11.0, 4.6], "O86": [9.16, 3.27, 11.5], "O87": [2.14, 1.03, 6.16], "O88": [8.98, 3.93, 8.91], "O89": [8.59, 10.24, 5.31], "O90": [4.87, 8.35, 11.44], "Si91": [6.51, 1.73, 2.48], "Si94": [0.79, 11.45, 5.98], "Si95": [3.08, 6.74, 1.99], "Si98": [5.49, 5.96, 6.74], "Si99": [5.97, 1.74, 5.26], "Si101": [2.49, 9.07, 6.47], "Si104": [1.97, 8.94, 10.57], "Si106": [9.12, 8.83, 5.84], "Si107": [8.15, 3.31, 10.18], "Si108": [8.06, 8.6, 10.77], "Si109": [11.05, 5.4, 6.92], "C111": [7.21, 3.55, 2.42]}}, {"charge": "−1", "unpaired_electrons": 1, "carriers": "on or beside the defect", "formation_energy_in_r2scan_ev": 7.1, "correction_included_in_hse06_ev": 0.08, "bonds_of_the_added_C": "O at 1.34, Si at 1.82, Si at 1.82 Å", "atoms_with_most_spin": [{"atom": "C111", "spin": 0.61}, {"atom": "O86", "spin": 0.18, "from_the_added_atom_angstrom": 1.3, "bonds": "C at 1.34, La at 2.30, La at 2.63 Å"}], "other_minima": [{"uncorrected_energy_over_this_in_hse06_ev": 0.39, "unpaired_electrons": 1}], "unpaired_electrons_tried_in_either_method": [1, 3], "starts": {"HSE06": 2, "r²SCAN": 35}, "largest_force_ev_per_angstrom": 0.025, "relaxed_positions_of_atoms_that_moved_over_0.15_angstrom": {"La1": [4.72, 3.88, 3.7], "La2": [4.57, 7.97, 9.26], "La3": [4.21, 10.42, 4.19], "La4": [0.75, 7.92, 4.02], "La5": [5.08, 3.82, 9.33], "La6": [6.98, 10.61, 7.82], "La7": [6.04, -0.91, 11.96], "La9": [8.61, 6.83, 7.72], "La10": [9.62, 0.24, 11.68], "La11": [11.29, 9.11, 8.47], "La12": [2.64, 5.32, 6.82], "La13": [11.78, 3.71, 9.74], "La14": [10.3, 8.07, 1.01], "La16": [3.34, 0.31, 8.98], "La17": [12.13, 11.43, 2.59], "La18": [9.09, 5.64, 3.89], "La20": [7.96, 11.14, 3.13], "O21": [4.45, 10.18, 1.89], "O22": [6.38, 3.8, 1.84], "O23": [2.29, 7.31, 10.48], "O24": [6.4, 9.25, 3.72], "O25": [8.69, 6.06, 1.29], "O26": [8.95, 9.27, 7.11], "O27": [0.8, 6.29, 5.76], "O28": [2.14, 9.61, 0.57], "O29": [11.19, 0.03, 7.0], "O30": [6.97, 8.25, 8.84], "O31": [4.41, 5.77, 10.66], "O32": [4.05, 1.41, 5.55], "O33": [2.72, 1.3, 0.36], "O34": [9.09, 3.12, 4.37], "O35": [11.61, 9.24, 2.38], "O36": [10.99, 8.63, 5.73], "O37": [2.92, 3.21, 2.27], "O38": [3.35, 2.95, 7.67], "O39": [2.3, 9.68, 9.58], "O40": [0.45, 4.58, 7.54], "O41": [1.42, 1.44, 9.8], "O42": [10.96, 6.91, 7.93], "O43": [6.97, 6.64, 3.42], "O44": [0.14, 0.58, 0.38], "O45": [5.18, 5.96, 7.81], "O46": [3.07, 8.02, 2.32], "O47": [8.65, 0.85, 7.48], "O49": [11.87, 8.77, 10.85], "O50": [7.11, 8.4, -0.16], "O51": [4.66, 5.43, 5.37], "O52": [6.29, 2.79, 5.64], "O53": [9.7, 1.24, 2.51], "O54": [2.21, 4.74, 9.82], "O55": [4.56, 5.81, 2.25], "O56": [10.06, 5.34, 6.09], "O57": [11.63, 2.59, 3.51], "O58": [8.83, 10.06, 1.33], "O59": [2.84, 7.62, 7.59], "O60": [8.53, 8.01, 4.9], "O61": [11.04, 5.5, 0.25], "O62": [4.19, 9.85, 7.15], "O63": [7.93, 10.28, 10.12], "O64": [10.58, 2.38, 8.09], "O65": [0.76, 3.12, 0.23], "O66": [6.11, 7.6, 5.83], "O67": [2.32, 5.92, 0.81], "O68": [10.96, 6.52, 3.0], "O69": [5.48, 1.21, 7.77], "O70": [6.21, 0.11, 5.5], "O71": [4.91, 1.61, 1.9], "O72": [7.02, 5.25, 10.3], "O73": [7.3, 5.37, 6.27], "O74": [2.98, 8.68, 5.12], "O75": [7.24, 3.19, 8.79], "O77": [1.59, 9.91, 7.02], "O79": [9.95, 3.94, 2.13], "O80": [10.39, 11.21, 9.14], "O82": [5.11, -0.88, 9.93], "O83": [2.14, 5.88, 3.36], "O84": [5.5, 2.49, 11.17], "O85": [1.1, 10.65, 4.57], "O86": [9.83, 2.42, 10.95], "O87": [1.76, 1.16, 6.67], "O88": [9.2, 4.81, 8.73], "O89": [9.37, 10.49, 4.65], "O90": [4.6, 8.24, 11.68], "Si91": [6.07, 2.48, 0.97], "Si92": [6.92, 7.9, 4.4], "Si93": [2.8, 5.8, 10.84], "Si94": [0.94, 11.1, 6.06], "Si95": [3.09, 6.38, 2.21], "Si96": [10.17, 0.84, 8.06], "Si97": [10.06, 2.65, 3.19], "Si98": [5.81, 6.03, 6.31], "Si99": [5.61, 1.46, 6.17], "Si100": [2.84, 2.31, 6.27], "Si101": [2.93, 8.94, 6.7], "Si102": [3.24, 1.69, 1.87], "Si103": [3.54, 9.08, 1.17], "Si104": [1.68, 8.82, 10.77], "Si105": [1.3, 1.4, 11.41], "Si106": [9.52, 9.21, 5.58], "Si107": [8.1, 4.18, 9.75], "Si108": [7.94, 8.64, 10.13], "Si109": [11.43, 5.79, 6.85], "Si110": [9.65, 4.87, 0.76], "C111": [8.95, 3.75, -0.5]}}, {"charge": "−2", "unpaired_electrons": 0, "carriers": "on or beside the defect", "lowest_of_the_charges_tried_at_fermi_levels": "above 2.86 eV and below 4.52 eV", "formation_energy_in_r2scan_ev": 8.72, "correction_included_in_hse06_ev": 0.2, "bonds_of_the_added_C": "O at 1.45, Si at 1.83, Si at 1.84, Si at 1.90 Å", "unpaired_electrons_tried_in_either_method": [0, 2], "starts": {"HSE06": 2, "r²SCAN": 39}, "largest_force_ev_per_angstrom": 0.028, "relaxed_positions_of_atoms_that_moved_over_0.15_angstrom": {"La1": [5.0, 3.81, 3.5], "La2": [4.53, 8.05, 9.07], "La3": [4.24, 10.51, 3.84], "La4": [0.7, 7.88, 4.04], "La5": [5.07, 3.82, 9.3], "La6": [6.99, 10.68, 7.92], "La7": [5.55, 0.14, 11.77], "La10": [9.68, 0.25, 11.62], "La11": [11.33, 9.11, 8.45], "La12": [2.54, 5.23, 6.83], "La13": [11.73, 3.66, 9.81], "La16": [3.19, 0.28, 8.59], "La17": [11.85, 11.21, 2.48], "La18": [9.1, 5.63, 3.92], "La19": [8.62, 3.27, 6.8], "La20": [7.92, 10.92, 2.94], "O21": [4.64, 10.2, 1.57], "O22": [6.68, 3.95, 1.78], "O23": [2.45, 7.21, 10.3], "O24": [6.31, 9.06, 3.63], "O25": [8.71, 6.05, 1.37], "O26": [8.7, 9.18, 7.07], "O27": [0.69, 6.27, 5.82], "O28": [2.41, 9.54, 0.29], "O29": [11.21, -0.02, 7.03], "O30": [6.9, 8.33, 9.16], "O31": [4.47, 5.55, 10.74], "O32": [4.08, 1.56, 5.35], "O34": [9.22, 3.22, 4.48], "O36": [10.83, 8.55, 5.77], "O38": [3.31, 2.79, 7.58], "O40": [0.36, 4.63, 7.66], "O41": [1.59, 1.41, 9.86], "O42": [10.87, 6.94, 8.05], "O43": [6.85, 6.43, 3.5], "O44": [0.26, 0.56, 0.35], "O45": [5.07, 5.9, 7.87], "O46": [3.38, 8.0, 2.1], "O47": [8.66, 0.85, 7.43], "O48": [9.38, 8.38, 9.91], "O49": [11.98, 8.61, 10.77], "O50": [7.52, 8.4, 0.21], "O51": [4.68, 5.16, 5.43], "O52": [6.45, 2.77, 5.48], "O54": [2.28, 4.64, 9.76], "O55": [4.53, 5.66, 2.11], "O56": [9.95, 5.38, 6.23], "O57": [11.66, 2.51, 3.48], "O58": [9.47, 10.11, 1.39], "O59": [2.86, 7.55, 7.3], "O60": [8.4, 7.9, 4.84], "O61": [10.88, 5.34, 0.11], "O62": [4.25, 9.74, 7.03], "O63": [7.69, 10.45, 10.38], "O64": [10.64, 2.33, 8.08], "O65": [0.87, 3.11, 0.26], "O66": [5.98, 7.47, 5.83], "O67": [2.27, 5.92, 0.74], "O68": [10.99, 6.4, 3.04], "O69": [5.56, 1.16, 7.5], "O70": [6.18, 0.14, 5.12], "O71": [4.79, 1.49, 2.39], "O72": [7.1, 5.4, 10.21], "O73": [7.26, 5.35, 6.51], "O74": [3.0, 8.78, 4.87], "O75": [7.25, 3.23, 8.82], "O76": [2.4, 0.51, 2.94], "O77": [1.63, 9.87, 6.83], "O78": [2.27, 3.5, 5.27], "O79": [9.96, 3.89, 2.15], "O80": [10.31, 11.17, 9.09], "O81": [7.42, 1.37, 1.04], "O82": [4.95, -0.58, 9.71], "O83": [2.15, 6.02, 3.29], "O84": [5.88, 2.5, 11.21], "O85": [0.77, 10.49, 4.45], "O86": [9.74, 2.44, 10.98], "O87": [1.79, 1.02, 6.4], "O88": [9.34, 4.73, 8.93], "O89": [9.23, 10.37, 4.61], "O90": [4.85, 8.1, 11.43], "Si91": [7.06, 2.92, 0.6], "Si92": [6.78, 7.75, 4.4], "Si93": [2.86, 5.69, 10.8], "Si94": [0.87, 11.02, 5.91], "Si95": [3.13, 6.38, 2.11], "Si96": [10.17, 0.82, 8.02], "Si97": [10.08, 2.63, 3.26], "Si98": [5.75, 5.9, 6.37], "Si99": [5.67, 1.46, 5.92], "Si100": [2.81, 2.3, 6.11], "Si101": [2.99, 8.9, 6.46], "Si102": [3.19, 1.64, 2.11], "Si103": [3.82, 9.0, 0.9], "Si104": [1.78, 8.7, 10.61], "Si105": [1.46, 1.4, 11.47], "Si106": [9.35, 9.1, 5.57], "Si107": [8.11, 4.19, 9.83], "Si108": [7.89, 8.81, 10.41], "Si109": [11.34, 5.81, 6.95], "C111": [8.59, 3.61, -0.27]}}, {"charge": "−3", "unpaired_electrons": 1, "carriers": "some trapped elsewhere in the film", "formation_energy_in_r2scan_ev": 13.23, "correction_included_in_hse06_ev": 0.61, "bonds_of_the_added_C": "O at 1.45, Si at 1.83, Si at 1.84, Si at 1.90 Å", "atoms_with_most_spin": [{"atom": "La16", "spin": 0.26, "from_the_added_atom_angstrom": 6.9, "bonds": "O at 2.32, O at 2.38, O at 2.50, O at 2.53, O at 2.65, O at 2.74, O at 2.77, O at 3.00 Å"}, {"atom": "La5", "spin": 0.23, "from_the_added_atom_angstrom": 4.3, "bonds": "O at 2.33, O at 2.34, O at 2.41, O at 2.62, O at 2.67, O at 2.97, O at 3.00 Å"}, {"atom": "La7", "spin": 0.15, "from_the_added_atom_angstrom": 4.5, "bonds": "O at 2.32, O at 2.41, O at 2.44, O at 2.45, O at 2.60, O at 2.67, O at 2.69 Å"}], "other_minima": [{"uncorrected_energy_over_this_in_hse06_ev": 0.51, "unpaired_electrons": 1, "carriers": "on or beside the defect"}], "unpaired_electrons_tried_in_either_method": [1], "starts": {"HSE06": 2, "r²SCAN": 33}, "largest_force_ev_per_angstrom": 0.01, "relaxed_positions_of_atoms_that_moved_over_0.15_angstrom": {"La1": [5.01, 3.83, 3.5], "La2": [4.57, 8.08, 9.02], "La3": [4.23, 10.51, 3.75], "La4": [0.69, 7.9, 4.05], "La5": [5.03, 3.66, 9.34], "La6": [7.02, 10.66, 7.93], "La7": [5.45, 0.34, 11.64], "La10": [9.67, 0.27, 11.59], "La11": [11.41, 9.13, 8.47], "La12": [2.57, 5.22, 6.86], "La13": [11.74, 3.66, 9.8], "La16": [3.25, 0.34, 8.63], "La17": [11.79, 11.21, 2.47], "La18": [9.08, 5.63, 3.92], "La19": [8.62, 3.28, 6.82], "La20": [7.88, 10.9, 2.85], "O21": [4.72, 10.23, 1.45], "O22": [6.82, 3.93, 1.94], "O23": [2.53, 7.21, 10.23], "O24": [6.27, 9.04, 3.61], "O25": [8.72, 6.08, 1.38], "O26": [8.63, 9.17, 7.02], "O27": [0.72, 6.3, 5.84], "O28": [2.51, 9.53, 0.2], "O29": [11.23, -0.01, 7.02], "O30": [6.95, 8.31, 9.18], "O32": [4.11, 1.6, 5.29], "O34": [9.28, 3.25, 4.52], "O36": [10.78, 8.55, 5.75], "O38": [3.32, 2.77, 7.56], "O40": [0.37, 4.64, 7.66], "O41": [1.5, 1.41, 9.84], "O42": [10.9, 6.96, 8.07], "O43": [6.81, 6.4, 3.5], "O44": [0.23, 0.57, 0.35], "O45": [5.07, 5.89, 7.87], "O46": [3.44, 8.04, 2.07], "O47": [8.68, 0.85, 7.41], "O48": [9.41, 8.44, 9.95], "O49": [12.03, 8.53, 10.79], "O50": [7.56, 8.44, 0.24], "O51": [4.7, 5.14, 5.44], "O52": [6.49, 2.79, 5.46], "O53": [9.56, 1.26, 2.69], "O54": [2.26, 4.66, 9.74], "O55": [4.54, 5.67, 2.07], "O56": [9.96, 5.41, 6.25], "O57": [11.68, 2.5, 3.45], "O58": [9.54, 10.15, 1.37], "O59": [2.93, 7.56, 7.24], "O60": [8.37, 7.89, 4.8], "O62": [4.23, 9.81, 6.95], "O63": [7.68, 10.48, 10.37], "O64": [10.65, 2.33, 8.07], "O65": [0.85, 3.13, 0.26], "O66": [5.96, 7.46, 5.82], "O67": [2.28, 5.98, 0.71], "O68": [10.99, 6.4, 3.07], "O69": [5.61, 1.11, 7.41], "O70": [6.18, 0.19, 4.95], "O71": [4.75, 1.52, 2.35], "O72": [7.23, 5.5, 10.21], "O73": [7.28, 5.36, 6.52], "O74": [3.0, 8.8, 4.81], "O75": [7.27, 3.23, 8.87], "O76": [2.39, 0.51, 2.93], "O77": [1.59, 9.79, 6.76], "O78": [2.24, 3.51, 5.29], "O79": [9.98, 3.91, 2.17], "O80": [10.32, 11.16, 9.07], "O81": [7.42, 1.37, 1.03], "O82": [4.96, -0.82, 9.69], "O83": [2.16, 6.07, 3.26], "O84": [5.94, 2.68, 11.34], "O85": [0.73, 10.5, 4.42], "O86": [9.77, 2.47, 10.99], "O87": [1.84, 0.98, 6.37], "O88": [9.38, 4.69, 8.93], "O89": [9.19, 10.35, 4.56], "O90": [4.91, 7.98, 11.42], "Si91": [7.14, 2.96, 0.7], "Si92": [6.75, 7.73, 4.39], "Si94": [0.89, 11.0, 5.89], "Si95": [3.15, 6.43, 2.08], "Si96": [10.18, 0.82, 8.0], "Si97": [10.09, 2.65, 3.27], "Si98": [5.75, 5.89, 6.38], "Si99": [5.7, 1.46, 5.84], "Si100": [2.82, 2.29, 6.09], "Si101": [3.0, 8.92, 6.4], "Si102": [3.15, 1.67, 2.11], "Si103": [3.91, 9.0, 0.83], "Si104": [1.81, 8.67, 10.57], "Si105": [1.42, 1.41, 11.45], "Si106": [9.31, 9.09, 5.53], "Si107": [8.14, 4.21, 9.85], "Si108": [7.91, 8.84, 10.43], "Si109": [11.35, 5.84, 6.95], "C111": [8.63, 3.64, -0.24]}}, {"charge": "−4", "unpaired_electrons": 0, "carriers": "on or beside the defect", "lowest_of_the_charges_tried_at_fermi_levels": "above 4.52 eV", "formation_energy_in_r2scan_ev": 16.41, "correction_included_in_hse06_ev": 1.48, "bonds_of_the_added_C": "Si at 1.76, Si at 1.78, Si at 1.78, La at 2.80 Å", "other_minima": [{"uncorrected_energy_over_this_in_hse06_ev": 1.57, "unpaired_electrons": 0, "carriers": "some trapped elsewhere in the film"}], "unpaired_electrons_tried_in_either_method": [0], "starts": {"HSE06": 2, "r²SCAN": 32}, "largest_force_ev_per_angstrom": 0.018, "relaxed_positions_of_atoms_that_moved_over_0.15_angstrom": {"La1": [4.87, 3.81, 3.6], "La2": [4.64, 8.0, 9.07], "La4": [0.73, 7.83, 4.01], "La5": [4.95, 3.66, 9.27], "La6": [6.95, 10.66, 7.85], "La7": [5.53, 0.16, 11.77], "La11": [11.37, 9.14, 8.49], "La12": [2.58, 5.24, 6.87], "La13": [11.72, 3.69, 9.84], "La14": [10.27, 8.04, 0.79], "La15": [6.51, 6.32, 0.71], "La16": [3.16, 0.23, 8.59], "La17": [11.73, 11.17, 2.48], "La18": [9.09, 5.64, 3.98], "La19": [8.64, 3.3, 6.9], "La20": [7.93, 10.93, 2.88], "O21": [4.71, 10.14, 1.56], "O22": [6.56, 3.76, 2.1], "O23": [2.55, 7.18, 10.26], "O24": [6.33, 9.13, 3.71], "O25": [8.8, 6.19, 1.56], "O26": [8.74, 9.24, 7.05], "O27": [0.77, 6.35, 5.88], "O28": [2.49, 9.49, 0.24], "O29": [11.17, -0.09, 7.02], "O30": [6.95, 8.46, 9.1], "O31": [4.58, 5.49, 10.71], "O32": [4.04, 1.46, 5.47], "O33": [2.92, 1.29, 0.55], "O34": [9.22, 3.25, 4.55], "O35": [11.83, 8.9, 2.19], "O36": [10.84, 8.53, 5.74], "O37": [2.83, 3.09, 2.52], "O38": [3.22, 2.76, 7.61], "O39": [2.18, 9.52, 9.3], "O40": [0.41, 4.62, 7.6], "O41": [1.71, 1.35, 9.92], "O42": [10.95, 6.95, 8.11], "O43": [6.83, 6.48, 3.54], "O44": [0.32, 0.59, 0.46], "O45": [5.08, 5.87, 7.87], "O46": [3.39, 7.97, 2.08], "O47": [8.63, 0.88, 7.52], "O48": [9.42, 8.46, 9.92], "O49": [12.04, 8.5, 10.79], "O50": [7.57, 8.44, 0.17], "O51": [4.68, 5.26, 5.44], "O52": [6.34, 2.81, 5.6], "O53": [9.53, 1.28, 2.71], "O54": [2.42, 4.63, 9.69], "O55": [4.6, 5.65, 2.04], "O56": [9.99, 5.43, 6.27], "O57": [11.61, 2.52, 3.48], "O58": [9.49, 10.17, 1.43], "O59": [2.94, 7.58, 7.3], "O60": [8.42, 7.93, 4.85], "O62": [4.29, 9.76, 6.99], "O63": [7.69, 10.52, 10.37], "O64": [10.68, 2.32, 7.95], "O65": [1.04, 3.16, 0.26], "O66": [6.02, 7.52, 5.89], "O67": [2.34, 5.9, 0.69], "O68": [11.11, 6.23, 3.22], "O69": [5.5, 1.27, 7.68], "O70": [6.2, 0.13, 5.38], "O71": [4.75, 1.37, 2.55], "O72": [7.32, 5.86, 9.88], "O73": [7.3, 5.38, 6.47], "O74": [3.02, 8.78, 4.86], "O75": [7.15, 3.41, 8.88], "O76": [2.36, 0.42, 2.99], "O77": [1.68, 9.89, 6.8], "O79": [9.87, 3.89, 2.15], "O80": [10.34, 11.16, 9.09], "O81": [7.35, 1.45, 1.0], "O82": [4.91, -0.63, 9.73], "O83": [2.22, 5.96, 3.25], "O84": [5.69, 2.53, 11.32], "O85": [0.73, 10.45, 4.44], "O86": [10.41, 2.31, 10.84], "O87": [1.67, 1.07, 6.37], "O88": [9.37, 4.66, 8.93], "O89": [9.27, 10.38, 4.57], "O90": [4.91, 8.03, 11.42], "Si91": [6.9, 3.03, 0.7], "Si92": [6.8, 7.79, 4.44], "Si93": [2.98, 5.66, 10.77], "Si94": [0.84, 11.0, 5.89], "Si95": [3.19, 6.35, 2.06], "Si96": [10.18, 0.82, 8.02], "Si97": [10.03, 2.67, 3.29], "Si98": [5.78, 5.93, 6.38], "Si99": [5.63, 1.48, 6.06], "Si100": [2.75, 2.28, 6.13], "Si101": [3.03, 8.91, 6.44], "Si102": [3.16, 1.56, 2.19], "Si103": [3.89, 8.95, 0.88], "Si104": [1.83, 8.64, 10.59], "Si105": [1.5, 1.41, 11.52], "Si106": [9.39, 9.13, 5.55], "Si107": [8.05, 4.39, 9.86], "Si108": [7.92, 8.9, 10.39], "Si109": [11.39, 5.85, 6.97], "Si110": [9.42, 4.83, 0.82], "C111": [8.05, 4.13, -0.09]}}]}